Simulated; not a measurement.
{"formula": "ZnP4O11", "space_group": "P-1", "property": "surface energy and band edges", "of": {"face": "(0 1 -1)", "termination": "O (out of 3 O), with 2 O (out of 3 O) at 0.18 Å and O at 0.98 Å beneath it as cut"}, "method": {"name": "r²SCAN on a slab, with HSE06 for the band edges that are marked so", "program": "dft", "known_error": "In our tests on ten faces, ionisation energies were on average 0.4 eV off in HSE06 and 0.8 in r²SCAN, and up to 1.1 and 1.7 too low (MgO), and seven faces' affinities 0.3 and 0.4 eV off on average, and up to 0.9 and 1.2; the surface energy is untested."}, "notes": ["The cut parts groups that share a corner in the crystal, and leaves the bridging O on only one of them. Such a face may bond again in a way that wasn't found, and lie much lower.", "The band edges are the crystal's own, and leave out the face's states in the gap.", "The cut isn't flat, but goes round some atoms.", "The cut breaks 4.0 Zn–O (1.99 to 2.25 Å) and 2.0 P–O (1.63 Å) bonds per nm², for the two new faces together.", "The slab is bare and stoichiometric. A learned potential (PET-OMat) chose its cut and starting positions, from which r²SCAN relaxed it, with its middle held. A reconstruction may have been missed.", "The remaining notes are on the crystal's structure and ground state.", "The gap in r²SCAN is typically 20 to 30% too narrow, by our tests."], "caution": "Some of these results are doubtful; see the notes after them.", "structure": {"cell": {"a": 9.141, "b": 9.206, "c": 10.617, "alpha": 109.11, "beta": 108.18, "gamma": 90.89}, "sites": [["Zn", "2i", 0.2275, 0.2717, 0.0026], ["Zn", "2i", 0.2551, 0.7827, 0.5209], ["P", "2i", 0.091, 0.4504, 0.2538], ["P", "2i", 0.0957, 0.2282, 0.4102], ["P", "2i", 0.0945, 0.9025, 0.2581], ["P", "2i", 0.2387, 0.5752, 0.8864], ["P", "2i", 0.2626, 0.915, 0.0561], ["P", "2i", 0.4136, 0.1104, 0.7871], ["P", "2i", 0.4332, 0.2482, 0.5728], ["P", "2i", 0.4436, 0.5887, 0.7251], ["O", "2i", 0.032, 0.7577, 0.5341], ["O", "2i", 0.0579, 0.1942, 0.8096], ["O", "2i", 0.0779, 0.0841, 0.2746], ["O", "2i", 0.0801, 0.3387, 0.1131], ["O", "2i", 0.0873, 0.5252, 0.7523], ["O", "2i", 0.1397, 0.3671, 0.371], ["O", "2i", 0.1842, 0.8582, 0.1446], ["O", "2i", 0.1901, 0.6011, 0.322], ["O", "2i", 0.1937, 0.033, 1.0011], ["O", "2i", 0.2028, 0.9101, 0.3968], ["O", "2i", 0.2424, 0.5133, 0.9975], ["O", "2i", 0.25, 0.2272, 0.531], ["O", "2i", 0.2614, 0.7594, 0.9334], ["O", "2i", 0.2904, 0.9825, 0.6898], ["O", "2i", 0.3176, 0.643, 0.6324], ["O", "2i", 0.3703, 0.5262, 0.8222], ["O", "2i", 0.3899, 0.2361, 0.9053], ["O", "2i", 0.4059, 0.3147, 0.1881], ["O", "2i", 0.437, 0.9678, 0.1491], ["O", "2i", 0.4816, 0.4268, 0.6314], ["O", "2i", 0.4866, 0.1936, 0.7021], ["O", "2i", 0.4963, 0.1735, 0.4602]], "relaxed_in": "r²SCAN", "starting_structure": "a calculated one from the Materials Project", "slab": {"atoms": 192, "thickness_A": 23.7, "surface_cell": {"a": 9.14, "b": 11.55, "gamma": 72.6}}}, "values": {"surface_energy_J_per_m2": 0.66, "ionisation_energy_eV": 9.43, "electron_affinity_eV": 3.9, "ionisation_energy_hse06_eV": 10.44, "electron_affinity_hse06_eV": 3.54, "gap_at_face_eV": 3.14, "filled_surface_states_above_valence_top_eV": 0.92, "empty_surface_states_below_conduction_bottom_eV": 1.46, "tensile_surface_stress_averaged_over_directions_N_per_m": 0.3, "outer_atoms_move_out_from_slab_middle_A": {"O": -0.09}}, "ground_state": {"method": "r²SCAN", "program": "dft", "energy_above_hull_meV_per_atom": 0, "magnetic_order": "none"}, "notes_on_the_results": {"notes": ["The face's states suggest that broken P–O bonds are left dangling, and a face that rebonds can have a far lower energy and other band edges.", "The surface stress isn't converged with thickness: a thinner slab gives 0.1 N/m."]}, "run_times": {"this_property": ["The learned potential PET-OMat, first guess at the structure, which DFT may not use (64 atoms): 20 s on 4 vCPUs (Intel Xeon).", "The learned potential PET-OMat, screening and relaxations of candidate slabs, 4 runs: from 5.8 min (at most 128 atoms, 1 face) to 40 min (at most 128 atoms, 12 faces) on 16 vCPUs (AMD EPYC), summing to 79 min.", "r²SCAN relaxation in a fixed cell, 7 runs (4 k-points, cell with vacuum): from 52 s (128 atoms, 9 steps) to 7.6 min (192 atoms, 12 steps) on 16 vCPUs, summing to 22 min.", "r²SCAN relaxation in a fixed cell (128 atoms, 4 k-points, cell with vacuum, 9 steps): 8 s on one H100 GPU.", "r²SCAN single point, 3 runs: from 43 s (64 atoms, 18 k-points) to 1.7 min (128 atoms, 6 k-points, cell with vacuum) on 4 vCPUs, summing to 3.3 min.", "r²SCAN single point, 11 runs: from 17 s (64 atoms, 3×3×3 k-mesh) to 2.2 min (192 atoms, 9 k-points, cell with vacuum) on 16 vCPUs, summing to 11 min.", "r²SCAN single point with band energies, 6 runs: from 12 s (64 atoms, 8 k-points, bands at 1 k-point) to 6.4 min (192 atoms, 6 k-points, bands at 14 k-points, cell with vacuum) on 16 vCPUs, summing to 20 min.", "HSE06 single point with band energies (64 atoms, 8 k-points, bands at 2 k-points): 62 s on 32 vCPUs (Intel Xeon).", "HSE06 single point, 3 runs (128 atoms, 4 k-points, cell with vacuum): 2.2 to 4.4 min each on 16 vCPUs, summing to 10 min.", "Together these used 39 vCPU-hours and 8 s of an H100.", "These runs were for 4 cuts of its faces together."]}}